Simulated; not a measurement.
{"formula": "ZnS", "space_group": "P3m1", "property": "point defect", "of": {"defect": "interstitial Zn"}, "method": {"name": "HSE06 supercell at one k-point, with the atoms held where r²SCAN left them after a search in PBEsol, and corrected for its size", "program": "VASP 6.6.1, with our DFT code for the band gap and the permittivities, and pydefect 0.10.1 for the correction"}, "notes": ["Charges from +2 to 0 were calculated, in a supercell of 112 atoms whose images lie 10.1 Å apart. There, at one mean-value k-point, away from Γ, VASP relaxed nine defect structures with PBEsol, and then, with r²SCAN, the best at each charge that the defect held. A relaxation stops, often at its first step in the second functional, once it is predicted to gain under 4 meV more in the first or 8 meV in the second, and that gain is counted. One that runs out of steps may have up to 50 meV left. The size correction (after Kumagai and Oba) uses a static permittivity of 8.5 to 8.6 by axis.", "Each charge's spin was chosen at a k-point that splits degenerate levels, and in PBEsol unless another came close there, so a higher one may be the true one. Only its likeliest places were calculated, so a lower one may have been missed. Only the nearest neighbours are listed, so longer bonds may be left out.", "The remaining notes are on the crystal's structure and ground state.", "The gap in r²SCAN is typically 20 to 30% too narrow, by our tests."], "caution": "Some of these results are doubtful; see the notes after them.", "values": {"host_band_gap_eV": 3.38, "stable_charges": [2, 1, 0], "further_charges_may_be_stable": true, "transition_levels": [{"charges": "+2/+1", "above_valence_band_eV": 2.32, "below_conduction_band_eV": 1.07}, {"charges": "+1/0", "above_valence_band_eV": 2.45, "below_conduction_band_eV": 0.94}]}, "structure": {"cell": {"a": 3.81, "c": 24.91}, "sites": [["Zn", "1a", 0, 0, 0], ["Zn", "1a", 0, 0, 0.2504], ["Zn", "1a", 0, 0, 0.6253], ["Zn", "1b", "1/3", "2/3", 0.1251], ["Zn", "1b", "1/3", "2/3", 0.3755], ["Zn", "1b", "1/3", "2/3", 0.7502], ["Zn", "1c", "2/3", "1/3", 0.5004], ["Zn", "1c", "2/3", "1/3", 0.8751], ["S", "1a", 0, 0, 0.0937], ["S", "1a", 0, 0, 0.3442], ["S", "1a", 0, 0, 0.719], ["S", "1b", "1/3", "2/3", 0.2189], ["S", "1b", "1/3", "2/3", 0.4691], ["S", "1b", "1/3", "2/3", 0.8439], ["S", "1c", "2/3", "1/3", 0.594], ["S", "1c", "2/3", "1/3", 0.9688]], "relaxed_in": "r²SCAN", "starting_structure": "a calculated one from the Materials Project"}, "ground_state": {"method": "r²SCAN", "program": "our DFT code", "energy_above_hull_meV_per_atom": 0, "magnetic_order": "none"}, "notes_on_the_results": {"notes": ["VASP then ran HSE06 on three of the defect's structures and on the perfect cell, with the atoms held. Those are the states that were stable in r²SCAN or might become so, and the hybrid hasn't tested any other charge. The valence-band top is the perfect cell's highest level, moved by r²SCAN's step from its k-point to the true top, and the gap of 3.4 eV is HSE06's by our DFT code.", "As the Fermi level rises through the gap, the defect's charge goes from +2 to +1, then 0. (+2/+1) lies 2.32 eV above the valence-band top and 1.07 eV below the conduction-band bottom. (+1/0) lies 2.45 eV above the valence-band top and 0.94 eV below the conduction-band bottom. No negative state was found to be stable in the gap.", "Counting from the valence-band top, the study from r²SCAN's energies, in the same gap, has (+2/+1) at 2.27 eV; (+1/0) at 2.36 eV.", "At a charge of +2, it has 4 S at 2.32 Å. At a charge of +1, with one unpaired electron and 46% of the atoms' spin on one Zn, it has 3 S at 2.48 Å and 6 Zn at 2.65 to 2.99 Å. At a charge of 0, it has 6 Zn at 2.53 to 2.93 Å and 3 S at 2.60 Å.", "No run was made at a negative charge, since the search stops where PBEsol shows no level of the defect's own for more electrons, so such a state isn't ruled out.", "The charge +1 is stable by only 0.07 eV, which is within this method's error, so it may not be stable at all. HSE06 often makes so wide a gap too narrow, by a few tenths of an eV or, in the widest, by over 2 eV, so levels may lie further from one edge or both than is given, and one just inside the true gap may be missed.", "Another form of this crystal is 1 meV per atom lower, so this one may be unstable to a distortion that this supercell can't hold."], "on_the_method": {"known_error": "This sort of defect wasn't checked systematically, but donors' levels deeper than 0.1 eV were 0.3 eV from measured ones on average, and anion vacancies' 0.5 eV."}}, "run_times": {"this_property": ["Our DFT code, r²SCAN single point (16 atoms, 36 k-points): 10 s on 4 vCPUs (AMD EPYC).", "Our DFT code, HSE06 single point (16 atoms, 36 k-points): 42 s on 16 vCPUs (AMD EPYC).", "Our DFT code, r²SCAN single point with band energies (16 atoms, 144 k-points, bands at 4 k-points): 22 s on 4 vCPUs (AMD EPYC).", "Our DFT code, r²SCAN DFPT Γ-point phonons, permittivity and Born charges with their ground state (16 atoms, 98 k-points, further k-points of its own for the field's response): 89 s on 16 vCPUs (AMD EPYC).", "pydefect, finite-size charge corrections, 10 runs: 2 to 3 s each on 4 vCPUs, summing to 22 s.", "Its runs, timed or not, include those on the perfect crystal, and the semilocal search for the defect's structures."]}}